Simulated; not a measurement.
{"formula": "SrZrRh", "space_group": "P4/nmm", "property": "Bader charges", "method": {"name": "r²SCAN, with Bader's analysis of the density", "program": "our DFT code", "known_error": "In our tests on over 100 crystals, our DFT code's and VASP's mean charges of an element differed by 0.01 e in the median, and by about 0.3 e at most, in perchlorates, where our DFT code's match a calculation with all the electrons."}, "notes": ["A Bader charge is not an oxidation state: in a salt it's usually smaller, and in an alloy it also counts how the atoms share the space.", "Our own script averages the atoms' charges, and gives any maximum of the density on a bond between two like atoms of a non-metal or metalloid to those atoms.", "Electrons between the atoms, as in an electride, count as an atom's unless the density has a maximum there."], "structure": {"origin_choice": 2, "cell": {"a": 4.64, "c": 7.528}, "sites": [["Sr", "2c", 0.25, 0.25, 0.36], ["Zr", "2a", 0.75, 0.25, 0], ["Rh", "2c", 0.25, 0.25, 0.8254]], "relaxed_in": "r²SCAN", "starting_structure": "a calculated one from the Alexandria database"}, "values": {"mean_charges_e": {"Sr": 1.22, "Zr": 1.24, "Rh": -2.46}, "mean_basin_volumes_Å3": {"Sr": 23.6, "Zr": 17.5, "Rh": 39.9}}, "ground_state": {"method": "r²SCAN", "program": "our DFT code", "energy_above_hull_meV_per_atom": 103, "magnetic_order": "none"}, "run_times": {"this_property": ["Our DFT code, r²SCAN single point with Bader charges (6 atoms, 576 k-points): 17 s on 4 vCPUs (AMD EPYC)."]}}